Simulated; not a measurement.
{"reaction": "WO(OtBu)4 → WO(OH)(OtBu)3 + Me2C=CH2", "what": "Loss of an alkene from OtBu in tetrakis(tert-butoxo)oxotungsten, in the gas", "ligands": {"OtBu": "tert-butoxo", "OH": "hydroxo"}, "about": "Each species is calculated as one uncharged molecule in vacuum, in its lowest form found, whatever its form in a real solid, liquid or vapour. Molecules are chosen to fill series, and some have never been made.", "method": {"program": "The DFT code, in Gaussian basis sets, with all electrons and scalar relativity (X2C).", "structures": "Shapes, conformers and spins were searched with the learned potential OrbMol-v2. The lowest few of each spin were then relaxed in PBE0-D3(BJ), which also gave the harmonic vibrations. That used x2c-TZVPPall on C and H, and the energies' basis on other atoms.", "energies": "Single points on those structures, each with a search for lower electronic states, in x2c-TZVPPall (quadruple zeta from K on) with added diffuse functions, and with no counterpoise correction. Open shells are unrestricted, and so is a singlet where that lowers it. Each species has the spin that is lowest in ωB97M-V, which is the main method. ωB97M(2) is a double hybrid.", "thermal_terms": "An ideal gas at 1 bar, of rigid rotors with PBE0-D3(BJ)'s unscaled harmonic vibrations. The entropy of modes under about 100 cm⁻¹ is damped by Grimme's formula. Only one conformer counts, so entropies and free energies of floppy molecules are rough. All the methods share these terms, and the spin–orbit shift.", "charges_and_bond_orders": "Intrinsic charges and spin populations come from the DFT code's own form of intrinsic atomic orbitals, and bond orders are Wiberg–Mayer indices in similar orbitals.", "spin_orbit_coupling": "Its shift is that of self-consistent two-component PBE0, in a triple-zeta basis with spin–orbit core potentials on heavy atoms. A light degenerate radical has its first-order lowering instead, and a free F, Cl or Br atom has its hydride's shift plus that lowering (an atom's from the DFT code's built-in PBE atom)."}, "check_against_measurements": "This kind of step is unchecked, as the check had no such case. On 16 measured enthalpies of reductive elimination (of H2, CH4, SiH4 or a halogen, mostly from groups 13 and 14), ωB97M-V is off by a mean of 11 kJ/mol (3.7%), and passes the marks that were set beforehand.", "check_of_the_search": "Of 139 random reactions that were searched again, with 2.5 times the effort and other random starts, 0 of 263 species and 2 of 32 saddles came out over 4 kJ/mol lower. The largest fall in a barrier was 41 kJ/mol (13%). The reaction enthalpies moved by a mean of 0.1 kJ/mol (0.04%). That leaves out 1 whose repeat hadn't ended.", "products_less_reactants": {"enthalpy_at_298_K_kJ_per_mol": {"ωB97M-V": 68.1, "PBE0-D3(BJ)": 67.5, "r²SCAN-D4": 63.0, "ωB97M(2)": 70.5}, "agreement": "The 4 values agree on its sign. They span 8 kJ/mol, or 11% of ωB97M-V's.", "its_parts_kJ_per_mol": {"ωB97M-V electronic energy": 76.5, "spin–orbit shift": -0.2, "PBE0-D3(BJ) zero-point energy": -9.5, "heating to 298 K": 1.3}, "PBE0-D3(BJ)_entropy_at_298_K_J_per_mol_K": 204, "ωB97M-V_Gibbs_energy_at_1_bar_kJ_per_mol": {"298 K": 7, "500 K": -35, "700 K": -77}, "D3(BJ)_dispersion's_part_of_PBE0's_value_kJ_per_mol": 29.5}, "barrier": {"path": "One step, in the reactant's spin, in which a hydrogen moves from the alkyl group's second carbon to the ligand's donor atom, whose bond to that group breaks. No other mechanism was searched, and one may be faster.", "search": "It's the lowest found in 48 tries with the learned potential OrbMol-v2, refined in ωB97M-V. Only the potential's own saddle, which lies close by, was followed downhill to both sides.", "check_against_measurements": "This kind of step is unchecked, as the check had no such case. A check on 9 measured activation energies (of β-hydride elimination from alkyls of B, Al and Ga, and of the decay of SiH4, Si2H6 and GeH4) missed its marks, as only 5 gave a saddle in PBE0. With ωB97M-V added for such saddles, 9 of the same cases give one, and ωB97M-V is off by a mean of 10 kJ/mol (6.3%), and most on Si2H6, whose saddle lies under its products. Its changes between like molecules are 83% off, and too few are clear for a verdict.", "notes": ["PBE0-D3(BJ) gave no saddle here that could be followed down to both sides, so for this barrier the structures and vibrations of the saddle and the reactants are ωB97M-V's."], "from_the_separate_reactants_to_the_saddle_without_tunnelling": {"enthalpy_at_298_K_kJ_per_mol": {"ωB97M-V": 187.6, "PBE0-D3(BJ)": 185.2, "r²SCAN-D4": 172.3, "ωB97M(2)": 191.5}, "agreement": "The 4 values agree on its sign. They span 19 kJ/mol, or 10% of ωB97M-V's.", "its_parts_kJ_per_mol": {"ωB97M-V electronic energy": 205.0, "spin–orbit shift": -0.2, "ωB97M-V zero-point energy": -18.1, "heating to 298 K": 1.0}, "ωB97M-V_entropy_at_298_K_J_per_mol_K": 21, "ωB97M-V_Gibbs_energy_at_1_bar_kJ_per_mol": {"298 K": 181, "500 K": 178, "700 K": 175}, "D3(BJ)_dispersion's_part_of_PBE0's_value_kJ_per_mol": -0.2}, "saddle_in_ωB97M-V_with_PBE0's_charges_and_orders": {"imaginary_wavenumber_cm⁻¹": 367, "breaking": [{"bond": "C–H", "length_Å": 1.16, "order": 0.66}, {"bond": "O–C", "length_Å": 2.755, "order": 0.03}], "forming": [{"bond": "O–H", "length_Å": 1.694, "order": 0.13}], "moving_hydrogen's_intrinsic_charge_e": 0.3, "centre's_intrinsic_charge_e": 1.95, "atoms_Å": "W 0.000 0.000 0.000; O 0.867 0.059 -1.478; C 1.887 -2.919 0.852; C 0.560 -2.689 1.568; C -0.264 -3.974 1.554; C 0.775 -2.234 3.007; O -0.205 -1.702 0.873; H 2.448 -3.717 1.340; H 1.706 -3.211 -0.185; H 2.485 -2.011 0.859; H -0.458 -4.296 0.531; H 0.271 -4.772 2.071; H -1.219 -3.818 2.056; H -0.189 -2.066 3.489; H 1.343 -1.308 3.027; H 1.315 -2.999 3.568; C 2.732 2.050 0.218; C 2.408 1.250 1.477; C 3.680 0.606 2.019; C 1.769 2.143 2.535; O 1.507 0.187 1.189; H 1.841 2.559 -0.152; H 3.495 2.800 0.435; H 3.097 1.389 -0.567; H 4.408 1.366 2.308; H 4.130 -0.035 1.261; H 3.449 -0.003 2.893; H 1.577 1.567 3.441; H 2.426 2.978 2.786; H 0.821 2.535 2.169; C -0.844 2.252 -2.884; C -1.663 2.884 -1.838; C -1.128 3.941 -1.052; C -2.956 2.302 -1.537; O -0.614 1.608 0.367; H -1.032 1.182 -2.939; H -1.166 2.710 -3.829; H 0.218 2.439 -2.751; H -0.752 3.173 -0.268; H -1.847 4.577 -0.547; H -0.257 4.446 -1.457; H -3.582 2.909 -0.891; H -2.683 1.342 -1.034; H -3.470 1.986 -2.445; C -3.355 -1.061 -2.449; C -2.358 -1.556 -1.403; C -3.099 -2.359 -0.338; C -1.292 -2.405 -2.092; O -1.779 -0.408 -0.790; H -4.125 -0.447 -1.980; H -2.847 -0.472 -3.216; H -3.846 -1.902 -2.941; H -3.882 -1.745 0.108; H -2.408 -2.659 0.444; H -3.559 -3.249 -0.773; H -0.588 -2.803 -1.364; H -1.755 -3.240 -2.620; H -0.734 -1.803 -2.811"}}, "rates": {"method": "Transition-state theory for this one path, with no tunnelling or recrossing. It's capped where the step or its reverse would outrun the collisions of hard spheres 5 Å across. It's the forward rate alone, in the high-pressure limit, so a small molecule at a reactor's pressure can be far slower, and a surface far faster. The rates aren't checked against measurements, and an error of 10 kJ/mol changes one 8-fold at 300 °C. The methods share their entropies, whose error can be tenfold too, and isn't in the spread.", "200 °C": {"log10_of_the_rate_per_s": {"ωB97M-V": -6.7, "PBE0-D3(BJ)": -6.4, "r²SCAN-D4": -5.0, "ωB97M(2)": -7.1}, "spread_across_methods_in_powers_of_ten": 2.1, "in_ωB97M-V": {"set_by": "the saddle", "ΔH_kJ_per_mol": 188, "log10_of_the_prefactor_of_exp(−ΔH/RT)_per_s": 14.0}}, "300 °C": {"log10_of_the_rate_per_s": {"ωB97M-V": -3.0, "PBE0-D3(BJ)": -2.8, "r²SCAN-D4": -1.6, "ωB97M(2)": -3.4}, "spread_across_methods_in_powers_of_ten": 1.7, "in_ωB97M-V": {"set_by": "the saddle", "ΔH_kJ_per_mol": 188, "log10_of_the_prefactor_of_exp(−ΔH/RT)_per_s": 14.1}}, "400 °C": {"log10_of_the_rate_per_s": {"ωB97M-V": -0.4, "PBE0-D3(BJ)": -0.2, "r²SCAN-D4": 0.8, "ωB97M(2)": -0.7}, "spread_across_methods_in_powers_of_ten": 1.5, "in_ωB97M-V": {"set_by": "the saddle", "ΔH_kJ_per_mol": 188, "log10_of_the_prefactor_of_exp(−ΔH/RT)_per_s": 14.1}}}, "species": [{"species": "WO(OtBu)4", "name": "tetrakis(tert-butoxo)oxotungsten", "formula": "C16H36O5W", "spin": "singlet", "starts_relaxed": {"by the learned potential": 48, "by DFT, until clearly higher": 3}, "in_PBE0-D3(BJ)": {"bonds_to_the_centre": [{"ligand": "O", "count": 1, "distances_Å": {"W–O": 1.691}, "bond_order": 1.82, "relaxed_force_constant_N_per_m": 901, "ligand's_intrinsic_charge_e": -0.59}, {"ligand": "OtBu", "count": 4, "distances_Å": {"W–O": 1.892}, "bond_order": 0.84, "relaxed_force_constant_N_per_m": 338, "ligand's_intrinsic_charge_e": -0.35}], "angles_degrees": {"O–W–O": [86, 104, 105, 150, 151]}, "centre's_charge_e": {"intrinsic": 1.99, "Bader": 3.11}, "dipole_moment_D": 0.88, "highest_filled_level_eV": -7.41, "orbital_gap_eV": 5.65, "zero_point_energy_kJ_per_mol": 1331.4, "entropy_at_298_K_J_per_mol_K": 769, "strongest_harmonic_infrared_bands_[cm⁻¹,km/mol]": [[563, 261], [989, 1528], [1206, 663], [1387, 149], [3137, 327]], "atoms_Å": "W 0.000 0.000 0.000; O 0.996 -0.100 -1.363; C 2.389 -2.461 0.665; C 1.040 -2.629 1.346; C 0.502 -4.032 1.104; C 1.130 -2.349 2.837; O 0.097 -1.719 0.784; H 3.102 -3.188 1.056; H 2.294 -2.612 -0.411; H 2.784 -1.460 0.837; H 0.404 -4.229 0.035; H 1.179 -4.775 1.529; H -0.476 -4.153 1.571; H 0.152 -2.486 3.303; H 1.457 -1.326 3.009; H 1.838 -3.032 3.310; C 1.153 2.675 2.520; C 1.989 1.652 1.768; C 2.621 2.255 0.524; C 3.065 1.079 2.678; O 1.136 0.569 1.401; H 0.719 2.221 3.412; H 1.773 3.520 2.826; H 0.346 3.040 1.888; H 3.313 3.052 0.800; H 1.858 2.670 -0.133; H 3.172 1.493 -0.030; H 3.649 0.321 2.156; H 3.743 1.870 3.006; H 2.616 0.625 3.562; C -1.191 2.340 -2.303; C -1.414 2.666 -0.835; C -0.921 4.072 -0.529; C -2.878 2.525 -0.450; O -0.657 1.774 -0.020; H -1.545 1.336 -2.533; H -1.728 3.051 -2.934; H -0.129 2.394 -2.548; H -1.057 4.304 0.528; H -1.479 4.804 -1.115; H 0.138 4.172 -0.774; H -3.013 2.774 0.604; H -3.214 1.504 -0.613; H -3.494 3.200 -1.048; C -2.928 -2.497 -0.088; C -2.402 -1.608 -1.203; C -1.457 -2.366 -2.121; C -3.558 -1.027 -2.004; O -1.718 -0.509 -0.605; H -2.105 -2.864 0.521; H -3.610 -1.933 0.550; H -3.468 -3.349 -0.505; H -0.627 -2.788 -1.555; H -1.048 -1.698 -2.881; H -1.986 -3.179 -2.621; H -3.191 -0.362 -2.786; H -4.131 -1.828 -2.475; H -4.229 -0.463 -1.354"}}, {"species": "WO(OH)(OtBu)3", "name": "tris(tert-butoxo)(hydroxo)oxotungsten", "formula": "C12H28O5W", "spin": "singlet", "starts_relaxed": {"by the learned potential": 48, "by DFT, until clearly higher": 2}, "in_PBE0-D3(BJ)": {"bonds_to_the_centre": [{"ligand": "O", "count": 1, "distances_Å": {"W–O": 1.693}, "bond_order": 1.81, "relaxed_force_constant_N_per_m": 890, "ligand's_intrinsic_charge_e": -0.58}, {"ligand": "OH", "count": 1, "distances_Å": {"W–O": 1.936}, "bond_order": 0.79, "relaxed_force_constant_N_per_m": 332, "ligand's_intrinsic_charge_e": -0.43}, {"ligand": "OtBu", "count": 2, "distances_Å": {"W–O": 1.869}, "bond_order": 0.91, "relaxed_force_constant_N_per_m": 394, "ligand's_intrinsic_charge_e": -0.3}, {"ligand": "OtBu", "count": 1, "distances_Å": {"W–O": 1.907}, "bond_order": 0.8, "relaxed_force_constant_N_per_m": 308, "ligand's_intrinsic_charge_e": -0.38}], "angles_degrees": {"O–W–O": [81, 82, 91, 92, 99, 102, 107, 113, 140, 156]}, "centre's_charge_e": {"intrinsic": 1.99, "Bader": 3.09}, "dipole_moment_D": 2.83, "highest_filled_level_eV": -7.59, "orbital_gap_eV": 5.98, "zero_point_energy_kJ_per_mol": 1038.6, "entropy_at_298_K_J_per_mol_K": 683, "strongest_harmonic_infrared_bands_[cm⁻¹,km/mol]": [[979, 402], [997, 417], [1023, 403], [1206, 495], [3136, 138]], "atoms_Å": "W 0.000 0.000 0.000; O 1.508 -0.034 0.769; O -0.335 1.667 -0.926; H 0.041 1.634 -1.808; C -2.873 -2.254 1.292; C -2.091 -2.200 -0.010; C -1.865 -3.591 -0.575; C -2.790 -1.310 -1.029; O -0.806 -1.659 0.302; H -3.870 -2.666 1.122; H -2.354 -2.882 2.018; H -2.973 -1.253 1.712; H -1.310 -3.536 -1.513; H -2.820 -4.083 -0.769; H -1.298 -4.198 0.131; H -2.198 -1.236 -1.943; H -2.947 -0.306 -0.624; H -3.768 -1.719 -1.287; C -2.083 1.532 3.295; C -1.618 1.965 1.913; C -2.786 2.464 1.077; C -0.524 3.016 2.017; O -1.079 0.809 1.290; H -1.245 1.134 3.868; H -2.505 2.381 3.835; H -2.848 0.758 3.217; H -3.560 1.697 1.011; H -3.225 3.353 1.534; H -2.447 2.713 0.072; H -0.899 3.900 2.538; H 0.326 2.620 2.575; H -0.186 3.308 1.024; C 2.834 -0.333 -2.365; C 1.621 -1.249 -2.322; C 1.917 -2.489 -1.492; C 1.183 -1.639 -3.724; O 0.534 -0.511 -1.758; H 3.101 -0.012 -1.357; H 3.690 -0.852 -2.801; H 2.623 0.550 -2.971; H 2.720 -3.065 -1.956; H 1.035 -3.124 -1.419; H 2.231 -2.215 -0.484; H 1.974 -2.191 -4.235; H 0.945 -0.749 -4.309; H 0.294 -2.271 -3.681"}}, {"species": "Me2C=CH2", "name": "isobutene", "formula": "C4H8", "smiles": "C=C(C)C", "spin": "singlet"}], "run_times": ["search over shapes, conformers and spins, with the learned potential OrbMol-v2, 3 runs (12 to 58 atoms): 18 to 1,608 s each on 4 vCPUs (AMD EPYC, Intel Xeon).", "PBE0-D3(BJ) relaxations and vibrations, in the DFT code, 2 runs (46 to 58 atoms): 712 to 1,312 s each on 32 vCPUs (AMD EPYC).", "single points in four functionals, with PBE0's charges and bond orders, in the DFT code, 4 runs (46 to 58 atoms): 310 to 499 s each on 32 vCPUs (AMD EPYC).", "PBE0-D3(BJ) relaxations and vibrations, in the DFT code (12 atoms): 16 s on 4 vCPUs (AMD EPYC).", "single points in four functionals, with PBE0's charges and bond orders, in the DFT code (12 atoms): 53 s on 4 vCPUs (AMD EPYC).", "PBE0 single points without and with spin–orbit coupling, in the DFT code, 3 runs (58 atoms): 45 to 48 s each on 32 vCPUs (AMD EPYC).", "PBE0 single points without and with spin–orbit coupling, in the DFT code (46 atoms): 78 s on 16 vCPUs (AMD EPYC).", "PBE0 single points without and with spin–orbit coupling, in the DFT code (12 atoms): 4 s on 4 vCPUs (AMD EPYC).", "search for the saddle point, with the learned potential OrbMol-v2 (58 atoms): 2,941 s on 4 vCPUs (Intel Xeon).", "PBE0-D3(BJ) saddle search and vibrations, in the DFT code (58 atoms): 2,291 s on 32 vCPUs (Intel Xeon).", "ωB97M-V saddle search, relaxations and vibrations, in the DFT code (58 atoms): 168 s on one H200."]}